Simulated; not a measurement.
{"formula": "LuH2", "space_group": "Fm-3m", "property": "relaxed structure and ground state", "method": {"name": "r²SCAN", "program": "VASP 6.6.1", "in_general": "The crystal is relaxed with density functional theory in VASP, a plane-wave PAW code, using r²SCAN, a meta-GGA functional, with spin. DFT starts from a learned potential's guess (PET-MAD or PET-OMat) where that lies near the starting structure, and from the starting structure too where the guess goes far. A few collinear magnetic orders are tried wherever a moment survives, and the relaxation keeps the starting symmetry unless such an order lowers it. All this is at 0 K, for perfectly ordered crystals, without zero-point energy, spin–orbit coupling, a Hubbard U or long-range dispersion forces. VASP gives the energies, forces and stresses, and our own optimiser moves the atoms and the cell, with the stress corrected for the finite cutoff."}, "structure": {"cell": {"a": 5.004}, "sites": [["Lu", "4a", 0, 0, 0], ["H", "8c", 0.25, 0.25, 0.25]], "relaxed_in": "r²SCAN", "starting_structure": "a measured one from the Crystallography Open Database", "before_relaxation": {"space_group": "Fm-3m", "cell": {"a": 5.033}, "sites": [["Lu", "4a", 0, 0, 0], ["H", "8c", 0.25, 0.25, 0.25]]}}, "values": {"volume_Å3_per_atom": 10.44, "density_g_per_cm3": 9.38, "formation_energy_eV_per_atom": -0.754, "cohesive_energy_eV_per_atom": 3.74, "band_gap_eV": 0.0, "magnetic_order": "none"}, "measured": ["Measured at an unlisted temperature: a = 5.033 Å (Wyckoff, Crystal Structures, volume 1, 1963; COD 9009021). The relaxed volume is 1.7% smaller."], "notes_on_the_results": {"notes": ["Relaxed LuH₂: space group Fm-3m, 3 atoms in the primitive cell, 10.44 Å³ per atom, 9.38 g/cm³", "Neighbours: Lu has 8 H at 2.17 Å and 12 Lu at 3.54 Å [LuH₈ cube]. H has 4 Lu at 2.17 Å.", "Formation energy: −0.754 eV per atom, from hcp Lu (space group P6_3/mmc, ferromagnetic in r²SCAN, unlike the real metal; the moments lower it by about 25 meV per atom) and H₂ molecules.", "Magnetism: no moments. No lower state came from starting with parallel spins.", "Band gap (r²SCAN): none, so it is a metal. The density of states at the Fermi level, averaged over about 0.1 eV, is 0.18 per eV per atom."]}, "run_times": {"this_calculation": ["VASP, r²SCAN single point, 3 runs (3 atoms, light settings): from 24 s (9×9×9 k-mesh) to 40 s (9×9×9 k-mesh, spin-polarised) on 4 vCPUs (AMD EPYC), summing to 94 s.", "The learned potential PET-OMat, finite-difference Hessian to precondition DFT's relaxation, 2 runs (3 atoms): 6 to 7 s each on 4 vCPUs (Intel Xeon).", "VASP, r²SCAN relaxation, 2 runs (3 atoms, 2 steps): 55 s (9×9×9 k-mesh) and 1.8 min (15×15×15 k-mesh) on 4 vCPUs (AMD EPYC).", "VASP, r²SCAN single point with band energies (3 atoms, 11×11×11 k-mesh, bands at 132 k-points): 57 s on 4 vCPUs (AMD EPYC).", "Together these used 22 vCPU-minutes."]}}